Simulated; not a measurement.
{"formula": "ThGeI6", "space_group": "P-31m", "property": "orbital make-up of the electronic states", "method": {"name": "r²SCAN+rVV10, with Löwdin's projections of the states", "program": "our DFT code", "known_error": "In our tests on 61 crystals, our DFT code and VASP agreed within 0.05 eV on a centre and 1 point on a share nine times in ten, but another choice of orbitals often changes a share by 10 to 60% of itself, and typically moves a centre by 0.1 eV, or by 0.3 for an early metal's d and 0.7 for a metal's p."}, "notes": ["Our DFT code projects the states on free atoms' orbitals, made orthogonal by Löwdin's method, and our own script averages over energy, so counts and shares are approximate.", "A shell's centre is the mean energy of the middle 80% of its filled states, over all its element's atoms, and its marks are the means around their 10% and 90% points. Its count includes its share of the bonds, so a formally empty shell has one too.", "Energies are from the valence-band top, and states are counted down to −12 eV, or −17 for Th 6d, Ge 4s, Ge 4p and I 5p. A shell may have gaps between its marks, so its centre is a mean and needn't be a level. Weight in a distant band can pull a mark far out, and the centre too.", "The shares of the highest filled and the lowest empty state are means over any states that are degenerate with them. Those within 0.3 eV can differ, since a flatter band nearby can outweigh that state.", "In reality the 5f states of Th are much changed by spin–orbit coupling and by correlation, which are left out, so their figures are only a rough guide.", "The rest of the states lies in shells that aren't named, such as most elements' outer s, or in no orbital, as between the atoms. Most metals' empty p shells aren't projected on, so their neighbours' counts and shares take in part of that weight.", "The d shell of Th is wide enough to take in part of the neighbours' states, so its weight in the filled states can be too high.", "The f shell of Th is empty in the free atom, so its count is mixed in from other states, and its weight in the filled states depends much on the projection.", "r²SCAN puts the empty f levels of Th too low, so their share of the lowest empty states can be too high.", "These states are calculated without spin–orbit coupling, which would split I 5p, Th 5f and Th 6d.", "The remaining notes are on the crystal's structure and ground state.", "The gap of a halide in r²SCAN+rVV10 is typically 25 to 35% too narrow, by our tests."], "values": {"filled_shells": {"Th 6d": {"electrons_per_atom": 2.3, "centre_eV": null, "lower_mark_eV": null, "upper_mark_eV": -1.3}, "Th 5f": {"electrons_per_atom": 0.6, "centre_eV": -1.36, "lower_mark_eV": -3.7, "upper_mark_eV": -0.8}, "Ge 4s": {"electrons_per_atom": 2.0, "centre_eV": -6.38, "lower_mark_eV": -9.2, "upper_mark_eV": -0.4}, "Ge 4p": {"electrons_per_atom": 1.8, "centre_eV": null, "lower_mark_eV": null, "upper_mark_eV": -2.0}, "I 5p": {"electrons_per_atom": 5.2, "centre_eV": -1.77, "lower_mark_eV": -3.1, "upper_mark_eV": -0.7}}, "shares_within_0.3_eV_of_the_valence_band_top_percent": {"I 5p": 77, "Ge 4s": 19, "Th 6d": 2, "Th 5f": 1, "the rest": 1}, "shares_within_0.3_eV_of_the_conduction_band_bottom_percent": {"Th 5f": 42, "I 5p": 24, "Ge 4p": 22, "Th 6d": 8, "the rest": 4}, "shares_of_the_highest_filled_state_percent": {"I 5p": 79, "Ge 4s": 20, "the rest": 1}, "shares_of_the_lowest_empty_state_percent": {"Th 5f": 48, "Ge 4p": 25, "I 5p": 20, "Th 6d": 1, "the rest": 5}}, "structure": {"cell": {"a": 7.344, "c": 7.415}, "sites": [["Th", "1a", 0, 0, 0], ["Ge", "1b", 0, 0, 0.5], ["I", "6k", 0.3302, 0, 0.2554]], "relaxed_in": "r²SCAN+rVV10", "starting_structure": "a calculated one from the Alexandria database"}, "ground_state": {"method": "r²SCAN+rVV10", "program": "our DFT code", "energy_above_hull_meV_per_atom": 52, "magnetic_order": "none"}, "notes_on_the_results": {"notes": ["Part of Th 6d lies far down, among the s bands, which pull its lower mark down to −11.6 eV, and can pull its centre too, which comes out at −3.38 eV, so neither is given as a value.", "Part of Ge 4p lies far down, among the s bands, which pull its lower mark down to −10.3 eV, and can pull its centre too, which comes out at −3.54 eV, so neither is given as a value.", "The remaining notes are on the crystal's structure and ground state.", "The crystal's relaxation began in space group C2/m with 8 atoms in the primitive cell, and ended within 0.03 Å of the higher symmetry of space group P-31m."]}, "run_times": {"this_property": ["Our DFT code, r²SCAN+rVV10 single point with density of states (8 atoms, 4×4×4 k-mesh, 648-point k-mesh for the density of states): 64 s on 16 vCPUs (Intel Xeon)."]}}